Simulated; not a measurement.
{"formula": "LaAuN", "space_group": "I4/mmm", "property": "band gap", "method": {"name": "HSE06, without phonons or spin–orbit coupling, but for the values that name the coupling", "program": "dft", "known_error": "In our tests on 27 semiconductors to which it gave under 1 eV, HSE06 missed the measured gap by 0.2 eV on average."}, "notes": ["The change that spin–orbit coupling makes to the gap is from HSE06 made self-consistent with it.", "In our tests on 16 gaps under 4 eV, HSE06 with the coupling was 0.2 eV narrower than measured on average, and it can be 1 eV narrower in an ionic crystal.", "Coordinates of k are in the reciprocal axes of the conventional cell."], "values": {"band_gap_eV": 0.41, "gap_type": "indirect", "valence_top_at": "zone-boundary point k = (0.5, 0.5, 0.5)", "conduction_bottom_at": "zone-boundary point k = (0, 0, 1)", "least_direct_gap_eV": 0.63, "least_direct_gap_at": "zone-boundary point k = (0.5, 0.5, 0)", "band_gap_with_spin_orbit_eV": 0.49, "least_direct_gap_with_spin_orbit_eV": 0.57}, "structure": {"cell": {"a": 3.723, "c": 18.014}, "sites": [["La", "4e", 0, 0, 0.1767], ["Au", "4e", 0, 0, 0.4298], ["N", "4e", 0, 0, 0.3072]], "relaxed_in": "r²SCAN", "starting_structure": "a calculated one from the Alexandria database"}, "ground_state": {"method": "r²SCAN", "program": "dft", "energy_above_hull_meV_per_atom": 42, "band_gap_eV": 0.43, "band_gap_with_spin_orbit_eV": 0.49, "magnetic_order": "none"}, "run_times": {"this_property": ["HSE06 single point with band energies, 2 runs (6 atoms): 11 s (49 k-points, bands at 3 k-points) and 19 s (147 k-points, bands at 6 k-points) on 16 vCPUs (Intel Xeon).", "HSE06+SOC single point with band energies (6 atoms, 49 k-points, bands at 3 k-points): 61 s on 16 vCPUs (AMD EPYC).", "Together these used 24 vCPU-minutes."]}}